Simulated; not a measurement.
{"formula": "BaPdBi", "space_group": "P-6m2", "property": "relaxed structure and formation energy", "method": {"name": "r²SCAN+rVV10", "program": "our DFT code", "known_error": "On compounds with a large volume per atom in our tests, it missed measured formation enthalpies by 0.06 eV per atom and volumes by 1.7% on average. Its competing phases and elements may have used one too. Put on one zero, their energies agreed within 0.13 meV per atom in nine of ten, but about one magnetic run in fifty ended in another state."}, "notes": ["A learned potential took the relaxation's first steps, and DFT finished it. No distortion of lower symmetry was looked for, except any that an order of spins or orbitals brings, so the crystal may be unstable against one.", "The values with spin–orbit coupling rest on a further run, with no atom moved. All the others leave it out. In our tests on six compounds, our DFT code and VASP differed by 0.01 eV per atom on average in the coupling's effect on the formation energy.", "The hull is built from a list of measured and predicted phases of these elements, in the same method. Most of those were relaxed by a learned potential and then loosely by DFT, which in a few left the potential's cell as it was.", "In our tests the cohesive energies of 22 transition metals missed by 0.4 eV per atom on average, and a compound carries its elements' errors in proportion.", "Without spin–orbit coupling, which lowers free atoms of Tl, Pb, Bi and Po, the cohesive energy is too high.", "The states at the Fermi level are averaged over about 0.1 eV.", "The formation energy is relative to bcc Ba, fcc Pd (ferromagnetic in r²SCAN+rVV10, unlike the real metal; the moments lower that metal by about 10 meV per Pd atom) and rhombohedral Bi."], "values": {"formation_energy_eV_per_atom": -0.845, "energy_above_hull_meV_per_atom": 0, "cohesive_energy_eV_per_atom": 3.92, "band_gap_eV": 0.0, "states_at_fermi_level_per_eV_per_atom": 0.69, "unenhanced_sommerfeld_coefficient_mJ_per_K2_per_mol_of_atoms": 1.62, "density_g_per_cm3": 8.06, "volume_Å3_per_atom": 31.1, "magnetic_order": "none", "formation_energy_with_spin_orbit_eV_per_atom": -0.835, "band_gap_with_spin_orbit_eV": 0.0, "states_at_fermi_level_with_spin_orbit_per_eV_per_atom": 0.73, "dimensions_of_bonding": 3, "is_polar": false, "nearest_neighbours_Å": {"Pd–Bi": 2.72, "Ba–Pd": 3.65}, "neighbours": {"Ba": "6 Pd at 3.65 Å and 6 Bi at 3.65 Å", "Pd": "3 Bi at 2.72 Å and 6 Ba at 3.65 Å", "Bi": "3 Pd at 2.72 Å and 6 Ba at 3.65 Å"}, "lowest_mixture_of_other_formulas": [{"formula": "BaPd2Bi2", "space_group": "P2_1/m", "share_of_atoms": 0.5, "formation_energy_eV_per_atom": -0.706, "structure_is_from": "the Materials Project"}, {"formula": "Ba5Bi4", "space_group": "Cmce", "share_of_atoms": 0.3, "formation_energy_eV_per_atom": -1.187, "structure_is_by_analogy": true}, {"formula": "BaPd2", "space_group": "Fd-3m", "share_of_atoms": 0.2, "formation_energy_eV_per_atom": -0.657, "structure_is_from": "the Materials Project"}], "energy_above_that_mixture_meV_per_atom": -5}, "structure": {"cell": {"a": 4.711, "c": 4.855}, "sites": [["Ba", "1a", 0, 0, 0], ["Pd", "1d", "1/3", "2/3", 0.5], ["Bi", "1f", "2/3", "1/3", 0.5]], "relaxed_in": "r²SCAN+rVV10", "before_relaxation": {"source": "a calculated one, made by putting other elements into a structure from the Materials Project or the Crystallography Open Database and relaxing it with the learned potential PET-OMat", "space_group": "P-6m2", "cell": {"a": 4.794, "c": 4.88}, "sites": [["Ba", "1a", 0, 0, 0], ["Pd", "1d", "1/3", "2/3", 0.5], ["Bi", "1f", "2/3", "1/3", 0.5]]}}, "notes_on_the_results": {"notes": ["Another structure of this formula, one built by analogy with a form of CaPdBi, in space group Pnma, lies 28 meV per atom above the crystal.", "The relaxed crystal is itself among the listed phases, one built by analogy with a form of BaPdAs.", "No lower state came from starting with parallel or opposed spins."]}, "run_times": {"relaxation_and_ground_state": ["Our DFT code, r²SCAN+rVV10 single point, 9 runs: from 8 s (3 atoms, 448 k-points, light settings) to 29 s (6 atoms, 224 k-points, spin-polarised, light settings) on 4 vCPUs (AMD EPYC), summing to 2.0 min.", "Our DFT code, r²SCAN+rVV10 relaxation (3 atoms, 8×8×8 k-mesh, 5 steps): 11 s on 4 vCPUs (AMD EPYC).", "Our DFT code, r²SCAN+rVV10 relaxation (3 atoms, 14×14×14 k-mesh, 5 steps): 13 s on 16 vCPUs (AMD EPYC).", "Our DFT code, r²SCAN+rVV10 single point with band energies (3 atoms, 648 k-points, bands at 200 k-points): 22 s on 4 vCPUs (AMD EPYC).", "Our DFT code, r²SCAN+rVV10 single point with density of states (3 atoms, 12×12×12 k-mesh): 25 s on 4 vCPUs (AMD EPYC).", "Our DFT code, r²SCAN+rVV10+SOC single point with density of states (3 atoms, 12×12×12 k-mesh): 23 s on 16 vCPUs (AMD EPYC).", "Together these used 22 vCPU-minutes."]}}